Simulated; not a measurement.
{"formula": "BaFe2Cl8", "space_group": "C2/c", "property": "effective masses", "method": {"name": "r²SCAN+U+rVV10 without spin–orbit coupling or phonons, as the bare bands' conductivity masses, averaged over each edge's carriers at 300 K", "program": "The DFT code and BoltzTraP2 26.3.1"}, "notes": ["The layers lie in the bc plane.", "A carrier's mass is the harmonic mean over directions.", "The distance to the next band is the least at one k-point, among the states within 0.1 eV of the edge.", "The moments are held in their order, which a real crystal may have lost at 300 K. Another order, even of nearly the same energy, can halve or double a heavy mass.", "Values are capped at 50 mₑ. A heavier mass is only rough, and the interpolation's noise can make it far too light.", "These masses can depend strongly on the U, and with the same U two codes differed by a quarter in one of our tests. Real carriers in such a crystal may hop as small polarons, which are left out.", "Coordinates of k are in the reciprocal axes of the conventional cell.", "The remaining notes are on the crystal's structure and ground state.", "In our tests on five chlorides and bromides, the gap in r²SCAN with a U was up to 1.5 eV too narrow.", "r²SCAN+U+rVV10 can choose the wrong magnetic order, or give one to a crystal that really has none."], "caution": "Some of these results are doubtful; see the notes after them.", "values": {"electron_mass_mₑ": "over 50", "electron_masses_by_direction_mₑ": {"along b": 46, "at 7° from the normal to the ab plane": "over 50", "at 7° from a": "over 50"}, "electron_mass_within_layers_mₑ": "over 50", "electron_density_of_states_mass_mₑ": 22, "effective_density_of_conduction_states_at_300_K_per_cm3": 2.6e+21, "conduction_bottom_at": "zone-boundary point k = (0, 0, 0.5)", "distance_to_the_next_conduction_band_of_its_spin_eV": 0.0, "hole_mass_mₑ": 5.5, "hole_masses_by_direction_mₑ": {"at 6° from the normal to the ab plane": 2.3, "along b": 12, "at 6° from a": "over 50"}, "hole_mass_within_layers_mₑ": 7.0, "hole_density_of_states_mass_mₑ": 9.3, "effective_density_of_valence_states_at_300_K_per_cm3": 7.2e+20, "valence_top_at": "zone-boundary point k = (0.5, 0.5, −0.5)", "distance_to_the_next_valence_band_of_its_spin_eV": 0.01}, "structure": {"cell": {"a": 19.551, "b": 7.243, "c": 12.785, "beta": 133.29}, "sites": [["Ba", "4e", 0, 0.134, 0.25], ["Fe", "8f", 0.1008, 0.2827, 0.6853], ["Cl", "8f", 0.0487, 0.2006, 0.9562], ["Cl", "8f", 0.1256, 0.4408, 0.2782], ["Cl", "8f", 0.1444, 0.2844, 0.5656], ["Cl", "8f", 0.18, 0.0694, 0.8545]], "relaxed_in": "r²SCAN+U+rVV10 (U = 2.5 eV on Fe)", "starting_structure": "a calculated one from the Alexandria database"}, "ground_state": {"method": "r²SCAN+U+rVV10", "program": "dft", "energy_above_hull_meV_per_atom": 37, "magnetic_order": "antiferromagnetic"}, "notes_on_the_results": {"notes": ["Electrons, whose edge lies at the zone-boundary point k = (0, 0, 0.5): 45.7 mₑ along b, 55 at 7° from the normal to the ab plane and 390 at 7° from a, with a harmonic mean of 70. Within the layers the mass runs from 45.7 mₑ along b to 110 along c, with a harmonic mean of 65, or 47.8 with the heavier counted as 50. Their density-of-states mass, with all bands and valleys, is 21.9 mₑ. At the edge's own wavevector, the next band of its spin lies 0.04 eV higher. Among the states within 0.1 eV of the edge, that vertical distance falls to zero.", "Holes, whose edge lies at the zone-boundary point k = (0.5, 0.5, −0.5): 2.26 mₑ at 6° from the normal to the ab plane, 11.5 along b and 84 at 6° from a, with a harmonic mean of 5.53. Within the layers the mass runs from 5.07 mₑ along c to 11.5 along b, with a harmonic mean of 7.03. Their density-of-states mass, with all bands and valleys, is 9.33 mₑ. At the edge's own wavevector, the next band of its spin lies 0.13 eV lower. Among the states within 0.1 eV of the edge, that vertical distance falls to about 0.01 eV.", "A check of the slopes at some points suggests that the interpolation makes the electrons about 8% too heavy.", "The remaining notes are on the crystal's structure and ground state.", "The crystal's relaxation moved far from the starting structure."], "on_the_method": {"known_error": "We have no test on magnets or on bands as narrow as its electrons' and holes', whose masses depend strongly on the functional and the U, and whose real carriers often hop as small polarons."}}, "run_times": {"this_property": ["r²SCAN+U+rVV10 single point with band energies, 6 runs (22 atoms, 60 k-points, spin-polarised): from 25 s (bands at 50 k-points) to 3.8 min (bands at 320 k-points) on 16 vCPUs, summing to 9.9 min.", "BoltzTraP2, band interpolation and Boltzmann transport (22 atoms, 42 bands, 397 irreducible k-points): 13 s on 4 vCPUs (AMD EPYC).", "Together these used 2.7 vCPU-hours."]}}